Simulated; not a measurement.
{"subject": "Diffusion of one Mn adatom at a B step (with a triangular microfacet) of Pt(111)", "series": ["Adatoms at a B step (with a triangular microfacet) of Pt(111), in which the adatom changes", "Mn adatoms at a B step (with a triangular microfacet) of metals' close-packed faces, in which the substrate's metal changes"], "substrate": "The cell has Pt₉₆ and one adatom, in 11.08 × 13.00 Å at 90°, and is 25.1 Å high. It was cut from the fcc crystal (a = 3.918 Å in PBEsol), with close-packed rows along x, and its lowest 48 atoms are held. The slab is the vicinal (3 3 2) face, whose straight steps have no kinks and lie only five or six rows apart. The clean slab was relaxed in each semilocal method, also from one random shake, which found nothing lower by over 0.02 eV. No other reconstruction was tried, whatever the real face does.", "method": {"PBEsol": "Plane-wave PAW in the DFT code, with a cutoff of 420 eV (the middle of a smooth one), 3 × 3 k-points centred on Γ, Gaussian smearing of 0.15 eV extrapolated to zero, and a dipole correction. Spin is collinear, with a free moment. Each site and saddle is converged to 0.03 eV/Å on DFT's own forces, and each saddle's DFT curvature along its path is negative or nearly zero, unless a doubt says otherwise. Forces had an SCF tolerance of 1e-6 eV an atom, which is looser than the default. Each energy had the default, and the program's search for lower electronic states. In a magnetic slab that search keeps the order of the slab's moments.", "r²SCAN+rVV10": "Converged in the same way at its own lattice constant (+0.2%), with a cutoff of 570 eV. Its points began at PBEsol's, and it had no search of its own for other sites or paths.", "RPBE": "Converged in the same way at its own lattice constant (+1.9%), with a cutoff of 420 eV. Its points began at PBEsol's, and it had no search of its own for other sites or paths.", "search": "The learned potential PET-OMat-S v1.0.0, corrected to this case's 44 PBEsol points, proposed the structures. From 18 unlike places it found 8 sites and traced 6 paths between sites, and 3 exchanges with one surface atom, of which DFT followed the lowest if it came within about 0.6 eV of the hops. Every energy here is DFT's, but which sites a saddle joins, and the stability of each point in other directions, rest on that corrected potential.", "left_out": "The energies have no zero-point or thermal part, and no spin–orbit coupling. The cell is neutral, and the surface has no defects but those named."}, "known_errors": ["Against 5 measured barriers along steps, r²SCAN+rVV10's median error is 35% (0.27 eV), and against 10 measured Ehrlich–Schwoebel barriers it is 0.15 eV (120% of their mean size), with 0.68 eV the worst. PBEsol's are 39% and 136%, and RPBE's 30% and 98%. Always guessing the median measured value would err by 18% and 0.05 eV (44%), so both miss our marks. It was noticed afterwards that one measured descent probably counts from a trap at the step's brink. Counted so, r²SCAN+rVV10's median error falls to 0.10 eV (85%), which still misses. Real steps have kinks, at which descent can be easier. On flat faces, mostly of metals, r²SCAN+rVV10's barriers have a median error of 26% against 87 measurements, which misses our mark of 20%.", "Against 26 measured adsorption energies of metal atoms, nearly all on metals, r²SCAN+rVV10's median error is 26% (0.53 eV; always guessing the measured median gives 15%), and it binds too strongly in 21. That misses our mark of 10%.", "A harder search from other starts, begun on another potential, was made for 7 random cases of this sort (1 slower one had not ended, and may do worse). It changed none of 27 barriers by over 0.03 eV, and 1 more had a value in only one of the searches. Rearranged structures are only met by chance, and it met one over 0.1 eV below the usual search's lowest in none of those cases.", "In 4 random cases at steps, one more layer with a finer k-mesh and more vacuum changed barriers by a mean of 0.02 eV (4% of their mean size) and at most 0.05 eV, and adsorption energies by a mean of 0.01 eV (1% or less of their mean size) and at most 0.01 eV. It changed one case's Ehrlich–Schwoebel barriers by more, from +0.09 to -0.06 eV by a hop, and from -0.07 to -0.16 by exchange. Wider terraces weren't tried. "], "meanings": "An adsorption energy is from the clean slab and the free atom, and is negative where the atom binds. The terrace's hop runs along the step, between the first and second rows behind the edge's own. A barrier for descending counts from the lowest site at the brink, or from the terrace's if the brink has none. An Ehrlich–Schwoebel barrier is the descent's saddle less that of the terrace's hop. In an exchange the adatom takes the place of an atom of the edge, and pushes it out to the step's foot. Exchange on the terrace and along the foot isn't covered, though on some (100) faces it is the terrace's easier move.", "doubts": ["Some of these results are doubtful; see the notes after them."], "energies_eV": {"barrier for hopping on the terrace": {"PBEsol": 0.174, "r²SCAN+rVV10": 0.168, "RPBE": 0.16}, "barrier for hopping along the step's foot": {"PBEsol": 0.339, "r²SCAN+rVV10": 0.31, "RPBE": 0.263}, "barrier for descending by a hop": {"PBEsol": 0.5, "r²SCAN+rVV10": 0.485, "RPBE": 0.431}, "Ehrlich–Schwoebel barrier, by a hop": {"PBEsol": 0.386, "r²SCAN+rVV10": 0.387, "RPBE": 0.339}, "barrier for descending by exchange": {"PBEsol": 0.588, "r²SCAN+rVV10": 0.608, "RPBE": 0.56}, "Ehrlich–Schwoebel barrier, by exchange": {"PBEsol": 0.474, "r²SCAN+rVV10": 0.51, "RPBE": 0.468}, "energy at the step's foot, from the terrace": {"PBEsol": -0.772, "r²SCAN+rVV10": -0.74, "RPBE": -0.59}, "adsorption energy at the step's foot": {"PBEsol": -5.061, "r²SCAN+rVV10": -4.908, "RPBE": -4.018}}, "agreement_between_methods": ["The barrier for hopping along the step's foot spans 0.076 eV among these 3 methods, or 25% of their mean size.", "The adsorption energy at the step's foot spans 1.043 eV among these 3 methods, or 22% of their mean size.", "Of descent by a hop and descent by exchange, descent by a hop is lower in PBEsol, r²SCAN+rVV10 and RPBE.", "They agree on the sign of each energy that more than one of them gives."], "rates_per_second": {"about": "At 25, 100, 250 and 400 °C, for crossing one copy of that saddle from the site that its barrier counts from, by transition-state theory with no tunnelling or recrossing. Every method takes PBEsol's prefactors, which treat the adatom alone, on a held slab, as a quantum harmonic oscillator. The prefactors haven't been checked against measurements, and an error of 0.1 eV in a barrier changes a rate 49-fold at 25 °C and 5.6-fold at 400 °C.", "hopping on the terrace": {"prefactor": "2.6e12, 2.6e12, 2.6e12, 2.6e12 (from vibrations of 3.2, 3.8 and 6.8 THz at the site, and 4.7 and 6.9 THz across the saddle)", "note": "The barrier is under 3 kT from 400 °C in PBEsol, r²SCAN+rVV10 and RPBE. The motion is then no longer by separate hops, and the rate is only a scale.", "PBEsol": "2.9e9, 1.1e10, 5.4e10, 1.3e11", "r²SCAN+rVV10": "3.7e9, 1.4e10, 6.1e10, 1.4e11", "RPBE": "5.0e9, 1.8e10, 7.3e10, 1.6e11", "fastest_over_slowest": "1.7, 1.5, 1.4, 1.3"}, "hopping along the step's foot": {"prefactor": "2.2e12, 2.2e12, 2.2e12, 2.2e12 (from vibrations of 2.8, 4.6 and 6.1 THz at the site, and 5.4 and 6.5 THz across the saddle)", "PBEsol": "4.1e6, 5.9e7, 1.2e9, 6.5e9", "r²SCAN+rVV10": "1.3e7, 1.5e8, 2.3e9, 1.1e10", "RPBE": "8.0e7, 6.3e8, 6.6e9, 2.4e10", "fastest_over_slowest": "19, 11, 5.4, 3.7"}, "descending by a hop": {"prefactor": "2.6e12, 2.6e12, 2.6e12, 2.6e12 (from vibrations of 3.0, 3.8 and 6.7 THz at the site, and 4.7 and 6.4 THz across the saddle)", "PBEsol": "9.1e3, 4.5e5, 3.9e7, 4.6e8", "r²SCAN+rVV10": "1.6e4, 7.2e5, 5.4e7, 6.0e8", "RPBE": "1.3e5, 3.9e6, 1.8e8, 1.5e9", "fastest_over_slowest": "15, 8.5, 4.6, 3.3"}, "descending by exchange": {"prefactor": "2.6e12, 2.6e12, 2.6e12, 2.6e12 (assumed to be that for hopping on the terrace, so these rates may be tenfold off or more)", "PBEsol": "2.9e2, 2.9e4, 5.5e6, 1.0e8", "r²SCAN+rVV10": "1.3e2, 1.6e4, 3.5e6, 7.2e7", "RPBE": "8.7e2, 7.0e4, 1.0e7, 1.6e8", "fastest_over_slowest": "6.5, 4.4, 2.9, 2.3"}}, "sites_and_saddles_in_PBEsol": {"terrace site": {"nearest_neighbours_A": "2 Pt at 2.47, 1 Pt at 2.50", "distance_beyond_the_edge's_row_A": -2.96, "height_over_the_edge's_row_A": 2.06, "most_displaced_atom_of_the_slab": "Pt, by 0.10 Å", "adatom's_Bader_charge_e": 0.83, "adatom's_Hirshfeld_moment_muB": 4.34, "cell's_moment_muB": 4.46, "change_in_the_work_function_eV": -0.67, "atoms_around_the_adatom_A": "Mn 0.00 0.00 0.00; Pt 1.46 1.01 -1.72; Pt -1.46 1.01 -1.72; Pt 0.00 -1.34 -2.11; Pt 0.00 3.27 -1.51; Pt 2.78 -1.31 -2.16; Pt -2.79 -1.31 -2.16"}, "saddle on the terrace": {"energy_over_the_terrace_site_eV": 0.174, "nearest_neighbours_A": "2 Pt at 2.41", "distance_beyond_the_edge's_row_A": -3.42, "height_over_the_edge's_row_A": 2.05, "most_displaced_atom_of_the_slab": "Pt, by 0.14 Å", "adatom's_Bader_charge_e": 0.84, "adatom's_Hirshfeld_moment_muB": 4.38, "cell's_moment_muB": 4.41, "change_in_the_work_function_eV": -0.66, "adatom's_rough_share_of_the_motion_along_the_path": 0.93, "atoms_around_the_adatom_A": "Mn 0.00 0.00 0.00; Pt 0.73 1.55 -1.69; Pt -0.77 -0.91 -2.10; Pt -2.07 1.41 -1.57; Pt 2.04 -0.84 -1.98; Pt 0.67 -3.15 -2.47; Pt -0.73 3.76 -1.42; Pt 3.47 1.46 -1.69; Pt -3.51 -0.85 -2.07"}, "site at the brink": {"energy_over_the_terrace_site_eV": 0.06, "nearest_neighbours_A": "2 Pt at 2.46, 1 Pt at 2.52", "distance_beyond_the_edge's_row_A": -1.51, "height_over_the_edge's_row_A": 2.0, "most_displaced_atom_of_the_slab": "Pt, by 0.09 Å", "adatom's_Bader_charge_e": 0.81, "adatom's_Hirshfeld_moment_muB": 4.34, "cell's_moment_muB": 4.26, "change_in_the_work_function_eV": -0.66, "atoms_around_the_adatom_A": "Mn 0.00 0.00 0.00; Pt -1.46 -0.46 -1.93; Pt 1.46 -0.46 -1.93; Pt 0.00 1.89 -1.66; Pt 0.00 -2.73 -2.35; Pt 2.79 1.86 -1.68; Pt -2.79 1.86 -1.68"}, "saddle of the descent by a hop": {"energy_over_the_terrace_site_eV": 0.56, "nearest_neighbours_A": "2 Pt at 2.40", "distance_beyond_the_edge's_row_A": 0.99, "height_over_the_edge's_row_A": 1.67, "most_displaced_atom_of_the_slab": "Pt, by 0.16 Å", "adatom's_Bader_charge_e": 0.74, "adatom's_Hirshfeld_moment_muB": 4.48, "cell's_moment_muB": 4.08, "change_in_the_work_function_eV": -0.63, "adatom's_rough_share_of_the_motion_along_the_path": 0.95, "atoms_around_the_adatom_A": "Mn 0.00 0.00 0.00; Pt -1.52 -0.63 -1.75; Pt 1.52 -0.63 -1.75; Pt 0.00 -2.88 -2.09; Pt 0.00 0.84 -3.50; Pt -2.78 -2.95 -2.09; Pt 2.78 -2.95 -2.09; Pt 2.78 0.88 -3.56; Pt -2.78 0.88 -3.56"}, "saddle of the descent by exchange": {"energy_over_the_terrace_site_eV": 0.647, "nearest_neighbours_A": "1 Pt at 2.34, 1 Pt at 2.45, 1 Pt at 2.46", "distance_beyond_the_edge's_row_A": -0.8, "height_over_the_edge's_row_A": 1.39, "most_displaced_atom_of_the_slab": "Pt, by 1.08 Å, with its neighbours 1 Mn at 2.34, 1 Pt at 2.57, 1 Pt at 2.58 Å", "adatom's_Bader_charge_e": 0.83, "adatom's_Hirshfeld_moment_muB": 3.97, "cell's_moment_muB": 3.42, "change_in_the_work_function_eV": -0.32, "adatom's_rough_share_of_the_motion_along_the_path": 0.35, "atoms_around_the_adatom_A": "Mn 0.00 0.00 0.00; Pt 0.02 2.09 -1.05; Pt -1.43 -1.28 -1.52; Pt 1.45 -1.27 -1.52; Pt -2.67 1.07 -1.16; Pt 2.71 1.08 -1.16; Pt 0.01 0.16 -3.44; Pt 0.01 -3.54 -1.90"}, "site at the step's foot": {"energy_over_the_terrace_site_eV": -0.772, "nearest_neighbours_A": "1 Pt at 2.49, 2 Pt at 2.62, 2 Pt at 2.68", "distance_beyond_the_edge's_row_A": 2.41, "height_over_the_edge's_row_A": -0.04, "most_displaced_atom_of_the_slab": "Pt, by 0.21 Å", "adatom's_Bader_charge_e": 0.87, "adatom's_Hirshfeld_moment_muB": 4.18, "cell's_moment_muB": 4.2, "change_in_the_work_function_eV": -0.22, "atoms_around_the_adatom_A": "Mn 0.00 0.00 0.00; Pt 0.00 -0.90 -2.32; Pt 1.38 1.47 -1.68; Pt -1.38 1.47 -1.68; Pt 1.38 -2.27 -0.35; Pt -1.38 -2.27 -0.35; Pt 2.79 -0.81 -2.14; Pt -2.79 -0.81 -2.14; Pt 0.00 3.78 -1.40"}, "saddle along the step's foot": {"energy_over_the_terrace_site_eV": -0.433, "nearest_neighbours_A": "1 Pt at 2.43, 1 Pt at 2.45, 2 Pt at 2.69", "distance_beyond_the_edge's_row_A": 2.37, "height_over_the_edge's_row_A": 0.0, "most_displaced_atom_of_the_slab": "Pt, by 0.13 Å", "adatom's_Bader_charge_e": 0.87, "adatom's_Hirshfeld_moment_muB": 4.3, "cell's_moment_muB": 4.46, "change_in_the_work_function_eV": -0.28, "adatom's_rough_share_of_the_motion_along_the_path": 0.92, "atoms_around_the_adatom_A": "Mn 0.00 0.00 0.00; Pt 0.00 1.59 -1.84; Pt 0.00 -2.42 -0.33; Pt -1.39 -0.81 -2.15; Pt 1.40 -0.81 -2.15; Pt -2.77 1.52 -1.82; Pt 2.78 1.52 -1.82; Pt -2.78 -2.34 -0.38; Pt 2.78 -2.34 -0.38"}}, "clean_surface": {"work_function_eV": {"PBEsol": 5.6, "r²SCAN+rVV10": 5.59, "RPBE": 5.34}, "largest_Hirshfeld_moment_of_an_atom_muB": {"PBEsol": 0.0, "r²SCAN+rVV10": 0.35, "RPBE": 0.0}}, "free_atom": {"moment_muB": {"PBEsol": 5.0, "r²SCAN+rVV10": 5.0, "RPBE": 5.0}}, "notes_on_the_results": {"doubts": ["For the clean slab, the program warned in RPBE that it couldn't rule out a lower magnetic state.", "The clean slab is magnetic in r²SCAN+rVV10 (up to 0.35 μB on an atom), but not in PBEsol and RPBE. That magnetism may be an error of the functional, which its values then carry."]}, "run_times": ["r²SCAN+rVV10 relaxation of a bulk metal in the DFT code (1 atoms): 10 s on 8 vCPUs (AMD EPYC).", "r²SCAN+rVV10 relaxation of a clean slab (96 atoms): 3,255 s on 16 vCPUs (AMD EPYC).", "PBEsol relaxation of a bulk metal in the DFT code (1 atoms): 7 s on 8 vCPUs (AMD EPYC).", "PBEsol relaxation of a clean slab, 2 runs (96 atoms): 137 to 415 s each on 16 vCPUs (AMD EPYC).", "search for sites and paths on the learned potential PET-OMat-S v1.0.0 (97 atoms): 214 s on 8 vCPUs (AMD EPYC).", "PBEsol single points that steer the search in the DFT code, 8 runs (97 atoms): 203 to 661 s each on 16 vCPUs (AMD EPYC, Intel Xeon).", "search for sites and paths on the learned potential PET-OMat-S v1.0.0, corrected to the DFT points so far, 4 runs (97 atoms): 191 to 366 s each on 8 vCPUs (AMD EPYC, Intel Xeon).", "PBEsol points that settle a minimum, and its search for lower states, in the DFT code, 4 runs (97 atoms): 465 to 2,447 s each on 16 vCPUs (AMD EPYC, Intel Xeon).", "PBEsol points that settle a saddle, and its search for lower states, in the DFT code, 4 runs (97 atoms): 665 to 6,133 s each on 16 vCPUs (AMD EPYC, Intel Xeon).", "PBEsol single point of a clean slab, with the search for lower states, in the DFT code (96 atoms): 382 s on 16 vCPUs (AMD EPYC).", "PBEsol states of a free atom in the DFT code (1 atoms): 10 s on 8 vCPUs (AMD EPYC).", "PBEsol single points for the adatom's vibrations in the DFT code, 6 runs (97 atoms): 762 to 2,061 s each on 16 vCPUs (AMD EPYC, AMD EPYC 9755, Intel Xeon).", "r²SCAN+rVV10 single point of a clean slab, with the search for lower states, in the DFT code (96 atoms): 2,962 s on 16 vCPUs (AMD EPYC).", "r²SCAN+rVV10 states of a free atom in the DFT code (1 atoms): 38 s on 8 vCPUs (AMD EPYC).", "r²SCAN+rVV10 points that settle a minimum, and its search for lower states, in the DFT code, 3 runs (97 atoms): 1,158 to 3,277 s each on 32 vCPUs (AMD EPYC, Intel Xeon).", "r²SCAN+rVV10 points that settle a saddle, and its search for lower states, in the DFT code, 4 runs (97 atoms): 1,205 to 4,775 s each on 32 vCPUs (AMD EPYC, Intel Xeon).", "RPBE relaxation of a bulk metal in the DFT code (1 atoms): 8 s on 8 vCPUs (AMD EPYC).", "RPBE relaxation of a clean slab, 2 runs (96 atoms): 187 to 917 s each on 16 vCPUs (AMD EPYC).", "RPBE single point of a clean slab, with the search for lower states, in the DFT code (96 atoms): 1,098 s on 16 vCPUs (AMD EPYC).", "RPBE states of a free atom in the DFT code (1 atoms): 13 s on 8 vCPUs (AMD EPYC).", "RPBE points that settle a minimum, and its search for lower states, in the DFT code, 3 runs (97 atoms): 542 to 1,362 s each on 16 vCPUs (Intel Xeon).", "RPBE points that settle a saddle, and its search for lower states, in the DFT code, 4 runs (97 atoms): 546 to 1,941 s each on 16 vCPUs (AMD EPYC, Intel Xeon)."]}